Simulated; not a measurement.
{"formula": "SrWO4", "space_group": "I4_1/a", "property": "point defect", "of": {"defect": "N on O's site"}, "method": {"name": "HSE06 supercell at one k-point, with the atoms held where r²SCAN left them after a search in PBEsol, and corrected for its size", "program": "VASP 6.6.1, with our DFT code for the band gap and the permittivities, and pydefect 0.10.1 for the correction", "known_error": "Only two deep acceptors' levels were checked, which were 0.06 and 0.13 eV deeper than measured."}, "notes": ["Charges from +3 to −1 were calculated, in a supercell of 60 atoms whose images lie 10.5 Å apart. There, at one k-point, VASP relaxed 14 defect structures with PBEsol, and then, with r²SCAN, the best at each charge that the defect held. A relaxation stops, often at its first step in the second functional, once it is predicted to gain under 4 meV more in the first or 8 meV in the second, and that gain is counted. One that runs out of steps may have up to 50 meV left. The size correction (after Kumagai and Oba) uses a static permittivity of 7.6 to 9.2 by axis.", "Only the nearest neighbours are listed, so longer bonds may be left out.", "The remaining notes are on the crystal's structure and ground state.", "In a wide-gap oxide of Ti, V, Nb, Ta, Mo or W, the gap in r²SCAN is typically 0 to 15% below the measured edge of absorption, by our tests."], "caution": "Some of these results are doubtful; see the notes after them.", "structure": {"origin_choice": 2, "cell": {"a": 5.431, "c": 11.936}, "sites": [["Sr", "4a", 0, 0.25, 0.125], ["W", "4b", 0, 0.25, 0.625], ["O", "16f", 0.1411, 0.015, 0.7076]], "relaxed_in": "r²SCAN", "starting_structure": "a calculated one from the Materials Project"}, "values": {"host_band_gap_eV": 6.05, "stable_charges": [3, 2, 1, 0, -1], "transition_levels": [{"charges": "+3/+2", "above_valence_band_eV": 0.93, "below_conduction_band_eV": 5.11}, {"charges": "+2/+1", "above_valence_band_eV": 1.81, "below_conduction_band_eV": 4.24}, {"charges": "+1/0", "above_valence_band_eV": 1.88, "below_conduction_band_eV": 4.17}, {"charges": "0/-1", "above_valence_band_eV": 2.58, "below_conduction_band_eV": 3.47}]}, "ground_state": {"method": "r²SCAN", "program": "our DFT code", "energy_above_hull_meV_per_atom": 0, "magnetic_order": "none"}, "notes_on_the_results": {"notes": ["VASP then ran HSE06 on five of the defect's structures and on the perfect cell, with the atoms held. Those are the states that were stable in r²SCAN or might become so, and the hybrid hasn't tested any other charge. The valence-band top is the perfect cell's highest level, moved by r²SCAN's step from its k-point to the true top, and the gap of 6.0 eV is HSE06's by our DFT code. These values leave out spin–orbit coupling, which narrows the ground state's gap by 0.05 eV.", "As the Fermi level rises through the gap, the defect's charge goes from +3 to +2, then +1, then 0, then −1. (+3/+2) lies 0.93 eV above the valence-band top and 5.11 eV below the conduction-band bottom. (+2/+1) lies 1.81 eV above the valence-band top and 4.24 eV below the conduction-band bottom. (+1/0) lies 1.88 eV above the valence-band top and 4.17 eV below the conduction-band bottom. (0/−1) lies 2.58 eV above the valence-band top and 3.47 eV below the conduction-band bottom.", "Counting from the valence-band top, the study from r²SCAN's energies, in the same gap, has (+3/+2) at 0.85 eV; (+2/0) at 1.70 eV; (0/−1) at 2.59 eV.", "At a charge of −1, it has 1 W at 1.79 Å, where O had 1 W at 1.79 Å, and lies 0.3 Å off the site. At a charge of 0, with one unpaired electron and 65% of the atoms' spin on one N, it has 1 W at 1.86 Å, where O had 1 W at 1.79 Å. At a charge of +1, it has 1 O at 1.46 Å and 1 W at 1.91 Å, where O had 1 W at 1.79 Å, and lies 0.5 Å off the site, and one O atom has moved 1.1 Å towards the defect's site. At a charge of +2, with one unpaired electron and 61% of the atoms' spin on one N, it has 1 O at 1.37 Å, where O had 1 W at 1.79 Å, and lies 1.1 Å off the site. At a charge of +3, it has 1 O at 1.26 Å, where O had 1 W at 1.79 Å, and lies 1.2 Å off the site, and one W atom has moved 0.8 Å away from the defect's site.", "At a charge of +3, HSE06 leaves a force of 1.5 eV/Å, net of any in the perfect cell, on an atom, so that state might gain up to some tenths of an eV by relaxing.", "The charge +1 is stable by only 0.03 eV, which is within this method's error, so it may not be stable at all. In such a compound of W, HSE06's gap may be too wide as well as too narrow, and the levels' depths err with it."]}, "run_times": {"this_property": ["Our DFT code, r²SCAN single point (12 atoms, 75 k-points): 4 s on 4 vCPUs (AMD EPYC).", "Our DFT code, HSE06 single point with band energies (12 atoms, 32 k-points, bands at 1 k-point): 25 s on 16 vCPUs (AMD EPYC).", "Our DFT code, r²SCAN single point with band energies (12 atoms, 128 k-points, bands at 4 k-points): 10 s on 4 vCPUs (Intel Xeon).", "Our DFT code, r²SCAN DFPT Γ-point phonons, permittivity and Born charges with their ground state (12 atoms, 75 k-points): 3.2 min on 16 vCPUs (AMD EPYC).", "pydefect, finite-size charge corrections, 19 runs: 2 to 3 s each on 4 vCPUs (AMD EPYC), summing to 46 s.", "Its runs, timed or not, include those on the perfect crystal, and the semilocal search for the defect's structures."]}}